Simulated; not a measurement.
{"property": "core-level binding energies and their shifts (XPS)", "surface": "bare hexagonal La₂O₃(0001)", "species": "SiMe3(NMe2) ((dimethylamino)trimethylsilane), adsorbed whole. Its N is bonded to 1 La of the surface.", "structure_from": "r²SCAN+rVV10 in our DFT code relaxed it, after a search with a learned potential. It's the lowest structure found in which the adsorbate stays whole, and its reactions, which may lead lower, weren't searched for. In that functional it lies at -0.95 eV from the clean slab and the free adsorbate.", "series": ["Core levels after adsorption of trimethylsilyl compounds, Me3SiX, on bare hexagonal La₂O₃(0001), changing the group X", "Core levels after adsorption of SiMe3(NMe2) on bare oxides, changing the oxide", "Core levels after adsorption of SiMe3(NMe2) on hexagonal La₂O₃(0001), changing how the surface is ended"], "slab": "The slab was cut from the bulk crystal, with 2 layers of five planes, of which the lowest is held. Its back is bare and relaxed. Here its cell has 54 O, 36 La, Si, 5 C, 15 H and N in all, on 1.20 nm², which makes 0.83 of the added species per nm².", "definition": "A binding energy is the energy that takes one electron out of that atom's core shell, with the other electrons relaxed and the nuclei held, as in the main line of an X-ray photoelectron spectrum (XPS). It counts from the clean face's vacuum level, with the substrate's own lines held where they are on the clean face, as spectra are aligned in practice. A measured spectrum counts from the sample's Fermi level, and so lies several eV lower, so it's the distances between the lines here, the substrate's included, that compare with one. A shift is this line less the other, so that a positive one is a higher binding energy. Its initial-state part is the change in the depth of the shell's Kohn–Sham level without a hole, and its final-state part is the rest, which is negative where the hole is better screened. Satellites, multiplets and vibrations are left out.", "method": "Plane-wave PAW DFT in VASP 6.6.1, in r²SCAN, HSE06 and PBEsol, all on that one structure, with a cutoff of 450 eV, real-space projectors, Gaussian smearing of 0.05 eV, the Γ point, and the Coulomb kernel cut off across the vacuum. The PAW files are O, La, Si_GW, C, H and N_GW. Each energy is the difference of two self-consistent total energies, with and without the hole (ΔSCF). The hole is spherical and has no spin, and the rest of the core is frozen. The runs have no spin. The electron leaves the slab. Our own classical correction turns the thin slab, with a hole in every cell, into a thick solid with one hole. It treats the hole as a charge in a layered dielectric (after Komsa and Pasquarello, Phys. Rev. Lett. 110, 095505, 2013), whose permittivity is the slab's own answer to a field in r²SCAN. With a hole the bands' fillings are held, with few or no empty bands, so VASP's warnings of too few bands and of their order are expected. The energy is minimised until a step gains under 3 meV, or for at most 16 steps (twice, if those still gain over 30), in PBEsol from the ground state's orbitals, and then in each other functional from the last one's. That aims at the state which grows out of the ground state, though where the hole pulls an empty level down, electrons can drift into it. Charges are Bader's, from critic2, and count the hole's own. They're only a rough guide to a shift, since a hole makes its atom's basin swell, and the border between two atoms of one element moves easily. So a species' gain of Bader electrons overstates what the hole draws from the slab, most of all where its atom is bonded to the surface. A bond here is a distance within about 0.4 Å of the sum of two covalent radii.", "scale": "The calculation gives only differences, so each functional is made to match one measured line of each element, which no shift depends on: Si 2p3/2 at 107.1 eV in SiH4 gas (our estimate from the 107.3 eV that Ozaki et al., 2016 give for Si 2p, which we take for the doublet's centre); N 1s at 405.52 eV in NH3 gas (as given by Jana and Herbert, 2023); C 1s at 290.84 eV in CH4 gas (as given by Wang and Chong, 2025); O 1s at 539.9 eV in H2O gas (as given by Ozaki et al., 2016).", "known_errors": "Our lab check was on OH, water and small molecules on oxides, half of them on TiO₂. r²SCAN missed 14 measured shifts between two lines of one element in one sample by 0.30 eV on average, or 11% of their mean size (HSE06 by 0.31 eV and PBEsol by 0.29 eV), and by 1.1 at most, and had the right sign in 14 of the 14 of 0.2 eV or more. It missed 4 distances between lines of unlike elements by 0.34 eV on average, or 0.16% (HSE06 by 0.26 eV and PBEsol by 0.53 eV), and by 0.5 at most. That met our own marks. It had no case like this one, with such a species on this sort of substrate, so these values' errors may be larger. On the molecules by which we chose the PAW files, r²SCAN's shifts differed on average from those of all-electron PySCF, whose whole core relaxes, by 0.18 eV for Si (7%; 6 molecules; 0.11 eV in the final-state part alone), 0.04 eV for N (1%; 8 molecules; 0.02 eV in the final-state part alone), 0.05 eV for C (1%; 10 molecules; 0.03 eV in the final-state part alone) and 0.03 eV for O (2%; 8 molecules; 0.05 eV in the final-state part alone). In tests on a few insulators and semiconductors, a line moved by 0.03 eV on average and 0.16 at most with the holes twice as far apart, at the same coverage (21 holes, in PBEsol); by 0.03 eV on average and 0.10 at most with a thicker slab (9 holes, in PBEsol); by 0.01 eV on average and 0.08 at most with a finer k-mesh (15 holes, in PBEsol); by 0.03 eV on average and 0.13 at most with a cutoff of 600 eV and exact projectors (9 holes, in r²SCAN). Between our thin slabs of one compound, the distance of the substrate's own lines from each other varies by up to about 0.4 eV (0.7 in SrTiO₃). No shift of a surface species from a free molecule was checked against measurements, and such a one also has the error of the face's vacuum level. The lines are for this coverage, and include the field of the species in the other cells. In three PBEsol tests outside metals, a quarter of the coverage moved a line by 0.14 to 0.37 eV, or 14 to 27% of the species' change to the vacuum level. A line also depends on its structure: bonds 0.02 Å shorter moved one molecule's Hf 4f by 0.22 eV.", "not_calculated": "La's line, which charge transfer splits in two.", "substrate": {"about": "Its own lines are of a hole on one atom near the clean slab's middle, which is only 5 Å under its outermost atoms, moved by their initial-state shifts to the mean of that element's atoms there.", "doubt": "The energy of the hole in O was slow to settle, so such a line, and the shifts from it, are less sure.", "binding_energy_eV": {"O 1s": {"r²SCAN": 533.14, "HSE06": 533.09, "PBEsol": 533.43}}, "electronic_permittivity_in_the_slab's_middle_in_r²SCAN": 4.4, "change_of_the_vacuum_level_from_the_clean_face's_in_r²SCAN_eV": -0.44}, "lines": [{"line": "Si 2p3/2", "atom": "Si1", "which_is": "Si in SiMe3(NMe2), bonded to N and 3 C", "atoms_like_it_with_itself": 1, "bond_lengths_ang": {"N": [1.78], "C": [1.86, 1.87, 1.87]}, "height_over_the_clean_face's_outermost_heavy_atom_ang": 3.3, "doubt": "Its energy was slow to settle, as La₂O₃'s is without a hole too, and so is a little less sure.", "binding_energy_eV": {"r²SCAN": 105.57, "HSE06": 105.62, "PBEsol": 105.51}, "shifts": [{"from": "free SiMe3(NMe2)'s Si bonded to N and 3 C", "eV": {"r²SCAN": -0.28, "HSE06": -0.26, "PBEsol": -0.35}, "initial-state_part_in_r²SCAN_eV": 0.68, "final-state_part_in_r²SCAN_eV": -0.96}], "in_r²SCAN": {"bader_charge_without_and_with_the_hole_e": [2.86, 2.07], "species'_gain_of_bader_electrons_with_the_hole": 0.09, "correction_for_the_hole's_images_already_included_eV": 3.46}}, {"line": "N 1s", "atom": "N2", "which_is": "N in SiMe3(NMe2), bonded to 2 C and Si, and to La of the surface", "atoms_like_it_with_itself": 1, "bond_lengths_ang": {"C": [1.47, 1.47], "Si": [1.78], "surface La": [2.9]}, "height_over_the_clean_face's_outermost_heavy_atom_ang": 2.4, "doubt": "Its energy was slow to settle, as La₂O₃'s is without a hole too, and so is a little less sure.", "binding_energy_eV": {"r²SCAN": 403.55, "HSE06": 403.63, "PBEsol": 403.64}, "shifts": [{"from": "free SiMe3(NMe2)'s N bonded to 2 C and Si", "eV": {"r²SCAN": -0.18, "HSE06": -0.13, "PBEsol": -0.24}, "initial-state_part_in_r²SCAN_eV": 1.02, "final-state_part_in_r²SCAN_eV": -1.2}], "in_r²SCAN": {"bader_charge_without_and_with_the_hole_e": [-1.49, -1.3], "species'_gain_of_bader_electrons_with_the_hole": 0.11, "correction_for_the_hole's_images_already_included_eV": 3.35}}, {"line": "C 1s", "atom": "C3", "which_is": "C in SiMe3(NMe2), bonded to 3 H and Si", "atoms_like_it_with_itself": 3, "bond_lengths_ang": {"H": [1.09, 1.09, 1.1], "Si": [1.87]}, "height_over_the_clean_face's_outermost_heavy_atom_ang": 2.7, "doubt": "Its energy was slow to settle, as La₂O₃'s is without a hole too, and so is a little less sure.", "binding_energy_eV": {"r²SCAN": 288.96, "HSE06": 289.02, "PBEsol": 288.95}, "shifts": [{"from": "free SiMe3(NMe2)'s C bonded to 3 H and Si", "eV": {"r²SCAN": -0.71, "HSE06": -0.68, "PBEsol": -0.79}, "initial-state_part_in_r²SCAN_eV": 0.48, "final-state_part_in_r²SCAN_eV": -1.19}], "in_r²SCAN": {"bader_charge_without_and_with_the_hole_e": [-0.72, -1.43], "species'_gain_of_bader_electrons_with_the_hole": 0.1, "range_of_the_like_atoms'_initial-state_shifts_from_this_one_eV": [-0.03, 0.07], "correction_for_the_hole's_images_already_included_eV": 3.35}}, {"line": "C 1s", "atom": "C4", "which_is": "C in SiMe3(NMe2), bonded to 3 H and N", "atoms_like_it_with_itself": 2, "bond_lengths_ang": {"H": [1.09, 1.09, 1.1], "N": [1.47]}, "height_over_the_clean_face's_outermost_heavy_atom_ang": 2.7, "doubt": "Its energy was slow to settle, as La₂O₃'s is without a hole too, and so is a little less sure.", "binding_energy_eV": {"r²SCAN": 290.47, "HSE06": 290.52, "PBEsol": 290.37}, "shifts": [{"from": "free SiMe3(NMe2)'s C bonded to 3 H and N", "eV": {"r²SCAN": -0.69, "HSE06": -0.66, "PBEsol": -0.77}, "initial-state_part_in_r²SCAN_eV": 0.49, "final-state_part_in_r²SCAN_eV": -1.18}], "in_r²SCAN": {"bader_charge_without_and_with_the_hole_e": [0.28, -0.79], "species'_gain_of_bader_electrons_with_the_hole": 0.1, "range_of_the_like_atoms'_initial-state_shifts_from_this_one_eV": [0.0, 0.06], "correction_for_the_hole's_images_already_included_eV": 3.35}}], "agreement_of_the_functionals": {"shifts_whose_sign_they_agree_on": 4, "shifts_whose_sign_they_disagree_on": 0, "their_mean_span": "0.11 eV, or 23% of the shifts' mean size"}, "structure": {"about": "In Å, with z along the outward normal. The atoms with lines are numbered, and the rest of the species and the slab's nearest atoms follow.", "cell_ang": [[11.786, 0.0, 0.0], [-5.893, 10.207, 0.0], [0.0, 0.0, 26.0]], "atoms": ["Si1 0.00 0.00 0.00", "N2 1.27 0.86 -0.90", "C3 -1.69 0.45 -0.67", "C4 2.62 0.34 -0.61", "C 0.08 0.50 1.80", "H -0.22 1.54 1.95", "H -0.60 -0.12 2.39", "H 1.08 0.38 2.23", "H -1.99 -0.28 -1.44", "H -1.70 1.46 -1.09", "H -2.43 0.39 0.13", "C 0.31 -1.83 -0.16", "H -0.61 -2.39 0.04", "H 1.07 -2.19 0.53", "H 0.65 -2.06 -1.18", "C 1.24 2.31 -0.66", "H 2.68 -0.71 -0.91", "H 2.88 0.42 0.45", "H 3.35 0.91 -1.19", "H 0.25 2.70 -0.86", "H 1.95 2.80 -1.34", "H 1.53 2.57 0.36", "O -2.61 -1.44 -3.34", "O 1.32 -1.47 -3.35", "O 3.30 1.99 -3.36", "O -0.68 2.01 -3.39", "La -2.63 0.84 -3.95", "La 1.30 0.83 -3.81", "La -0.66 -2.58 -3.97", "La 3.28 4.26 -3.96", "O 1.32 5.38 -3.30", "La 5.26 0.83 -3.96", "O 5.25 -1.43 -3.30", "La -0.64 4.27 -3.97"]}, "run_times": ["the ground state of a slab in VASP, in PBEsol and then r²SCAN and then HSE06, with its answer to a field (112 atoms): 5,120 s on 16 vCPUs (AMD EPYC).", "a core hole of a slab in VASP, in PBEsol and then r²SCAN and then HSE06, 4 runs (112 atoms): 2,267 to 2,772 s each on 16 vCPUs (AMD EPYC, Intel Xeon)."]}